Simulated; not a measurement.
{"material": "Al0.67Sc0.33N with Y on 2.08% of the cation sites, stress-free", "series": ["Wurtzites with 1 Y on cation sites, in a cell of 48 formula units, stress-free: the host changes", "Al0.67Sc0.33N with 1 X on cation sites, in a cell of 48 formula units, stress-free: the element X changes", "Al0.67Sc0.33N with n Y on cation sites, in a cell of 48 formula units, stress-free: the number n changes"], "method": "Plane-wave PAW DFT in our DFT code, with static nuclei, in a neutral periodic cell of 48 formula units, Al31Sc16YN48. Structures were searched with the learned potential PET-MAD, which also proposed the steps, and relaxed on r²SCAN+rVV10's forces at the k-point (¼, ¼, ¼). Values in r²SCAN, PBEsol and LDA are each relaxed again in that functional, on its own lattice, and HSE06's are single points on the r²SCAN+rVV10 structures. Energies, gaps and charges are taken on four k-points that include Γ, after a search for lower electronic states, which also tries spin in the main method, and in the others if the gap is narrow. A gap is between the last filled and the first empty level there, a defect's included. The smooth cutoff is centred at 570 eV, or 510 eV in HSE06. The cell's size and c/a are free, and it keeps its hexagonal shape. The cations are in one fixed quasi-random arrangement. Coordinations are Hoppe's effective ones, with their weighted bond lengths. The dopants' and vacancies' sites aren't searched again in the reversed state, so it can differ in energy. Uniform reversal is a climbing elastic band on which the columns of atoms along c are held in step. The atoms are otherwise free. A barrier is its top over the starting state. That top wasn't tested for a second unstable direction, so a lower way may lie beside it. The polarisation is half the charge that a reversal moves along c, by Berry phases. Those phases, and the images' and the reversed state's energies, are at (¼, ¼, ¼). The steepest slope is the field along c at which the band's own path would run downhill throughout. Nothing is relaxed in a field, so it only estimates the intrinsic coercive field. Real films switch by nuclei and moving walls, at lower fields. The free path holds no atoms, and its barrier depends on the cell's size. It was searched with PET-MAD, on which its way between the saddles rests. The other methods have only the saddle that is highest in the main one.", "known_errors": ["The checks against measurements give mean differences, for r²SCAN+rVV10 unless another method is named. Our marks were set beforehand. A value's is in brackets, and changes between compositions or stresses have to be within 50% of their size, with 80% going the right way.", "The polarisation, against the remanent one of AlScN, AlBN, AlYN, AlGdN, GaScN and ZnMgO films: 7% off on 15 values (mark 10%); the changes are 37% off; 6 of 6 go the right way. This met our marks.", "The steepest slope of a uniform reversal's energy against its polarisation, in stress-free cells, against alloy films' coercive fields: 4.0 times as large on 9 values (mark 50%). This missed our marks. In clamped AlScN it's 6 times. Films switch by nuclei and moving walls.", "That slope's relative changes, against those of coercive fields: the changes are 39% off; 12 of 14 go the right way. This met our marks.", "Barriers have no measured values. Other dopants weren't checked, nor the effects of vacancies.", "VASP's r²SCAN+rVV10 differs by 1% on 6 barriers (of 228 meV per formula unit on average).", "In undoped crystals, on 24 barriers (of 409 meV per formula unit on average), the differences from the RPA are 3% for r²SCAN+rVV10, 4% for r²SCAN, 8% for PBEsol, 4% for LDA and 2% for HSE06.", "The free path is searched twice, the second time harder, and the lower sound one is kept. ", "Our DFT code warns that the Berry phases' mesh is coarse, but 2×2×4 k-points changed 7 polarisations by 0.2% at most.", "Another quasi-random arrangement of the dopants changed 12 uniform barriers by 4% on average, and 19 meV per formula unit at most."], "starting_state": {"r²SCAN+rVV10": {"a_A": 3.277, "c_A": 5.001, "c_over_a": 1.526, "mean_u": 0.3962, "least_and_most_buckling_of_a_column_A": [0.34, 0.63], "volume_per_cation_site_A3": 23.26, "by_element": {"Al": {"coordination": 4.0, "bond_A": 1.91, "bader_charge_e": 2.49}, "Sc": {"coordination": 4.0, "bond_A": 2.076, "bader_charge_e": 1.88}, "Y": {"coordination": 3.9, "bond_A": 2.192, "bader_charge_e": 1.94}, "N": {"coordination": 3.8, "bond_A": 1.952, "bader_charge_e": -2.28}}}, "gap_eV": {"r²SCAN+rVV10": 3.72, "HSE06": 4.55}}, "uniform_reversal": {"by the layered hexagonal structure": {"motion": "Each buckled layer flattens, and buckles the other way.", "barrier_meV_per_formula_unit": {"r²SCAN+rVV10": 84.9, "r²SCAN": 93.8, "PBEsol": 56.6, "LDA": 50.9, "HSE06": 83.3}, "polarisation_uC_per_cm2": {"r²SCAN+rVV10": 108.7, "r²SCAN": 109.5, "PBEsol": 106.5, "LDA": 106.7}, "steepest_slope_as_a_field_there_and_back_MV_per_cm": {"r²SCAN+rVV10": [12.5, 12.8], "r²SCAN": [13.5, 13.9], "PBEsol": [8.9, 9.3], "LDA": [8.3, 8.7]}, "reversed_state's_energy_meV_per_formula_unit": {"r²SCAN+rVV10": 4.1, "r²SCAN": 3.8, "PBEsol": 3.9, "LDA": 4.6}, "r²SCAN+rVV10": {"anions'_mean_travel_against_the_cations_A": 1.045, "effective_charge_of_an_anion_over_that_travel_e": -3.02, "images": {"charge_switched_uC_per_cm2": [0.0, 7.5, 17.2, 30.7, 49.5, 74.8, 114.8, 145.6, 169.9, 187.9, 200.9, 210.2, 217.4], "energy_meV_per_formula_unit": [0.0, 5.8, 21.6, 45.6, 70.1, 80.9, 77.5, 84.3, 73.6, 49.6, 25.9, 10.1, 4.1], "largest_force_left_eV_per_A": 0.03}}, "top": {"r²SCAN+rVV10": {"a_A": 3.415, "c_A": 4.414, "c_over_a": 1.292, "mean_u": 0.533, "least_and_most_buckling_of_a_column_A": [-0.17, -0.1], "volume_per_cation_site_A3": 22.29, "by_element": {"Al": {"coordination": 4.2, "bond_A": 1.951, "bader_charge_e": 2.51}, "Sc": {"coordination": 4.6, "bond_A": 2.106, "bader_charge_e": 1.88}, "Y": {"coordination": 4.8, "bond_A": 2.215, "bader_charge_e": 1.93}, "N": {"coordination": 4.2, "bond_A": 1.997, "bader_charge_e": -2.29}}}, "gap_eV": {"r²SCAN+rVV10": 1.95, "HSE06": 2.76}}}}, "lowest_free_path_found": {"search": "PET-MAD relaxed 10 paths, towards 1 reversed state. The one that was kept, by its r²SCAN+rVV10 top, began as the route by the layered hexagonal structure, taken by single columns. It has 21 high summits in PET-MAD, of which r²SCAN+rVV10 refined 1.", "barrier_meV_per_formula_unit": {"r²SCAN+rVV10": 64.6, "r²SCAN": 61.4, "PBEsol": 59.3, "HSE06": 59.6}, "r²SCAN+rVV10": {"barrier_eV_per_cell": 3.1, "barrier_over_the_lowest_uniform_one": 0.76, "columns_at_the_top": {"under a fifth of the way": 13, "on their way": 1, "over four fifths of the way": 10}}, "top": {"r²SCAN+rVV10": {"a_A": 3.295, "c_A": 5.016, "c_over_a": 1.522, "mean_u": 0.4825, "least_and_most_buckling_of_a_column_A": [-0.61, 0.63], "volume_per_cation_site_A3": 23.59, "by_element": {"Al": {"coordination": 3.9, "bond_A": 1.903, "bader_charge_e": 2.49}, "Sc": {"coordination": 4.0, "bond_A": 2.083, "bader_charge_e": 1.89}, "Y": {"coordination": 4.4, "bond_A": 2.224, "bader_charge_e": 1.97}, "N": {"coordination": 3.7, "bond_A": 1.949, "bader_charge_e": -2.28}}}, "gap_eV": {"r²SCAN+rVV10": 3.09, "HSE06": 3.93}}}, "changes": {"from": "AlN with Sc on 33.3% of the cation sites, stress-free", "the barrier to uniform reversal by the layered hexagonal structure, in meV per formula unit": {"r²SCAN+rVV10": 3.1, "r²SCAN": 2.6, "PBEsol": 3.9, "LDA": 4.9, "HSE06": 3.0, "methods_agree_on_the_sign": "yes"}, "the barrier on the lowest free path found, in meV per formula unit": {"r²SCAN+rVV10": 4.6, "r²SCAN": 3.3, "PBEsol": 2.4, "HSE06": 2.7, "methods_agree_on_the_sign": "yes among these, but there is no value in LDA"}, "the polarisation that reverses by the layered hexagonal structure, in μC/cm²": {"r²SCAN+rVV10": -1.8, "r²SCAN": -1.8, "PBEsol": -1.9, "LDA": -1.9, "methods_agree_on_the_sign": "yes"}}, "r²SCAN+rVV10_structure_at_the_top_by_the_layered_hexagonal_structure": {"cell_A": [[10.245, 0.0, 0.0], [0.0, 11.83, 0.0], [0.0, 0.0, 8.827]], "fractional_positions": {"Al": "0.9975 0.0110 0.9628; 0.1608 0.2479 0.9599; 0.9974 0.1622 0.2171; 0.9950 0.0076 0.4671; 0.1597 0.2442 0.4694; 0.9944 0.1681 0.7131; 0.1588 0.4115 0.7075; 0.1628 0.9295 0.2155; 0.9924 0.4912 0.4692; 0.9932 0.6660 0.7081; 0.1590 0.9254 0.7136; 0.3303 0.1663 0.2129; 0.5017 0.4154 0.2142; 0.5041 0.2493 0.4595; 0.3340 0.4958 0.9605; 0.5062 0.7448 0.9554; 0.5045 0.9180 0.2170; 0.5082 0.7536 0.4746; 0.5093 0.9156 0.7137; 0.8330 0.2473 0.9570; 0.6707 0.1627 0.2263; 0.6698 0.9995 0.4627; 0.8329 0.2443 0.4730; 0.6703 0.1628 0.7063; 0.8314 0.4133 0.7081; 0.6672 0.5013 0.9621; 0.8356 0.9265 0.2223; 0.6693 0.4974 0.4685; 0.8278 0.7572 0.4707; 0.6738 0.6676 0.7064; 0.8360 0.9236 0.7072", "Sc": "0.1689 0.4034 0.2212; 0.9973 0.4909 0.9581; 0.1646 0.7587 0.9621; 0.1644 0.7600 0.4724; 0.3346 0.9967 0.9681; 0.5067 0.2509 0.9795; 0.3387 0.0022 0.4671; 0.3326 0.1706 0.7201; 0.5092 0.4144 0.7213; 0.3414 0.6698 0.2169; 0.3353 0.4933 0.4718; 0.3367 0.6683 0.7187; 0.6715 0.0010 0.9705; 0.8240 0.4021 0.2218; 0.8280 0.7577 0.9586; 0.6623 0.6681 0.2253", "Y": "0.9959 0.6680 0.2232", "N": "0.9988 0.0039 0.2357; 0.1629 0.2298 0.2377; 0.9963 0.1668 0.4872; 0.1533 0.4065 0.4842; 0.9964 0.0063 0.7311; 0.1507 0.2520 0.7302; 0.9966 0.1723 0.9797; 0.1761 0.4081 0.9774; 0.9957 0.4855 0.2403; 0.1755 0.7710 0.2316; 0.9865 0.6599 0.4907; 0.1543 0.9327 0.4859; 0.9964 0.4962 0.7198; 0.1540 0.7600 0.7255; 0.9961 0.6643 0.9684; 0.1525 0.9312 0.9819; 0.3382 0.0026 0.2291; 0.5008 0.2479 0.2336; 0.3347 0.1800 0.4798; 0.5140 0.4086 0.4826; 0.3363 0.9892 0.7291; 0.5155 0.2415 0.7343; 0.3226 0.1725 0.9844; 0.5026 0.4273 0.9829; 0.3428 0.4923 0.2326; 0.5021 0.7640 0.2431; 0.3444 0.6726 0.4833; 0.5158 0.9137 0.4864; 0.3217 0.4905 0.7310; 0.5172 0.7540 0.7266; 0.3438 0.6616 0.9743; 0.5046 0.9012 0.9830; 0.6658 0.0013 0.2377; 0.8348 0.2309 0.2438; 0.6653 0.1635 0.4774; 0.8289 0.4098 0.4868; 0.6714 0.0017 0.7263; 0.8301 0.2471 0.7239; 0.6807 0.1703 0.9929; 0.8189 0.4065 0.9751; 0.6563 0.4937 0.2397; 0.8225 0.7710 0.2437; 0.6689 0.6645 0.4849; 0.8350 0.9235 0.4820; 0.6819 0.5079 0.7289; 0.8320 0.7580 0.7180; 0.6600 0.6601 0.9785; 0.8473 0.9275 0.9864"}}, "notes_on_the_results": {"doubts": ["In LDA no saddle was found near the free path's top, so it has no value there."]}, "run_times": ["one route's r²SCAN+rVV10 relaxations and elastic bands in our DFT code, with starts and steps from PET-MAD (96 atoms): 792 s on 8 vCPUs (Intel Xeon).", "a search for paths with PET-MAD, and its r²SCAN+rVV10 saddles in our DFT code, 2 runs (96 atoms): 3,525 to 4,608 s each on 16 vCPUs (Intel Xeon).", "r²SCAN+rVV10 single points in our DFT code, with a search for lower electronic states and Bader charges (96 atoms): 814 s on 8 vCPUs (Intel Xeon).", "the phases, bands and saddle relaxed again in r²SCAN, in our DFT code, with steps from PET-MAD (96 atoms): 662 s on 8 vCPUs (Intel Xeon).", "r²SCAN single points in our DFT code, with a search for lower electronic states (96 atoms): 437 s on 8 vCPUs (Intel Xeon).", "the phases, bands and saddle relaxed again in PBEsol, in our DFT code, with steps from PET-MAD (96 atoms): 436 s on 8 vCPUs (Intel Xeon).", "PBEsol single points in our DFT code, with a search for lower electronic states (96 atoms): 333 s on 8 vCPUs (Intel Xeon).", "the phases, bands and saddle relaxed again in LDA, in our DFT code, with steps from PET-MAD (96 atoms): 569 s on 8 vCPUs (Intel Xeon).", "LDA single points in our DFT code, with a search for lower electronic states (96 atoms): 54 s on 8 vCPUs (AMD EPYC).", "HSE06 single points in our DFT code, with a search for lower electronic states (96 atoms): 1,090 s on 16 vCPUs (Intel Xeon).", "r²SCAN+rVV10 single points in our DFT code, with a search for lower electronic states and Berry phases (96 atoms): 527 s on 8 vCPUs (AMD EPYC).", "r²SCAN single points in our DFT code, with a search for lower electronic states and Berry phases (96 atoms): 403 s on 8 vCPUs (AMD EPYC).", "PBEsol single points in our DFT code, with a search for lower electronic states and Berry phases (96 atoms): 138 s on 8 vCPUs (Intel Xeon).", "LDA single points in our DFT code, with a search for lower electronic states and Berry phases (96 atoms): 233 s on 8 vCPUs (Intel Xeon)."]}